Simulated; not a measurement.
{"formula": "InAsSe3", "space_group": "C2/m", "property": "point defect", "of": {"defect": "Se vacancy", "site": ["Se", "4i", 0.4313, 0, 0.8148]}, "method": {"name": "r²SCAN+rVV10 supercell at one k-point, searched from several starting structures in PBEsol, corrected for its size, and set against HSE06's band edges", "program": "VASP 6.6.1, with our DFT code for the band edges and the permittivity, and pydefect 0.10.1 for the correction", "known_error": "Seven anion vacancies' levels were 0.6 eV from measured ones on average; formation energies were 0.5 eV off for Schottky and Frenkel pairs, nearly all in halides, and a like calculation of neutral oxygen vacancies was 0.8 eV off."}, "caution": "Some of these results are doubtful; see the notes after them.", "structure": {"cell": {"a": 16.908, "b": 3.679, "c": 10.614, "beta": 117.26}, "sites": [["In", "4i", 0.1568, 0, 0.3894], ["As", "4i", 0.441, 0, 0.2337], ["Se", "4i", 0.1451, 0, 0.9233], ["Se", "4i", 0.3182, 0, 0.4097], ["Se", "4i", 0.4313, 0, 0.8148]], "relaxed_in": "r²SCAN+rVV10", "starting_structure": "a calculated one from the Alexandria database"}, "values": {"host_band_gap_eV": 0.88, "stable_charges": null, "transition_levels": [{"charges": "+2/+1", "above_valence_band_eV": null, "below_conduction_band_eV": null}, {"charges": "+1/0", "above_valence_band_eV": null, "below_conduction_band_eV": null}], "formation_energy_with_fermi_level_at_valence_band_top_eV": {"+2": 0.24, "+1": null, "0": 1.41}, "formation_energy_with_fermi_level_in_mid_gap_eV": null, "growth_for_these_energies": {"favours_the_defect": "most", "chemical_potentials_from_elements_at_0_K_eV": {"Se": -0.23}, "in_equilibrium_with": ["the phases into which the crystal would decompose, in its place", "elemental As", "solid As₂Se₃ from the Materials Project"]}, "opposite_growth": {"chemical_potentials_from_elements_at_0_K_eV": {"Se": 0.0}, "in_equilibrium_with": ["the phases into which the crystal would decompose, in its place", "elemental Se"], "adds_to_formation_energy_eV": 0.23}, "unpaired_electrons": {"+2": 0, "+1": 1, "0": 0}}, "ground_state": {"method": "r²SCAN+rVV10", "program": "our DFT code", "energy_above_hull_meV_per_atom": 102, "magnetic_order": "none"}, "notes_on_the_results": {"notes": ["Charges from +2 to 0 were calculated, in a supercell of 50 atoms whose images lie 10.6 Å apart. There, at one mean-value k-point, away from Γ, VASP relaxed nine defect structures with PBEsol, and then, with r²SCAN+rVV10, the best at each charge that the defect held. A relaxation stops, often at its first step in the second functional, once it is predicted to gain under 4 meV more in the first or 8 meV in the second, and that gain is counted. One that runs out of steps may have up to 50 meV left. The size correction (after Kumagai and Oba) uses a static permittivity of 5.8 to 12.4 by axis, from our DFT code's perturbation theory with r²SCAN. That functional gives this crystal a direct gap of only 0.45 eV, so the permittivity is a rough one, from a coarse k-mesh that avoids the points of high symmetry. Of two sites it is on the one that is lowest at a charge of +2, by 0.41 eV in PBEsol. Its other charges were started only there, and on another site its levels may differ.", "Aligned by the mean electrostatic potential, HSE06's valence-band top lies 0.20 eV below r²SCAN+rVV10's, and its conduction-band bottom 0.29 eV above r²SCAN+rVV10's, whose gap is 0.39 eV with the supercell's settings. Unless it is said below, a deep level stays put while those edges move, so its depth changes by that edge's shift.", "At a charge of +2, its nearest As (at first 2.44 Å away) moves about 0.75 Å outwards, and its 2 nearest In (at first 2.71 Å away) move about 0.15 Å outwards. At a charge of 0, its nearest As (at first 2.44 Å away) moves about 0.1 Å outwards, and its 2 nearest In (at first 2.71 Å away) move by up to 0.4 Å outwards and 0.4 Å inwards. At a charge of +1 the defect has the localised electron. 44% of its orbital is on one As, with 34% in all on three Se nearby. The As's 3 bonds to Se, of 2.41 to 2.53 Å, change by between −0.02 and +0.82 Å. The As moves 0.56 Å relative to those neighbours. A bond breaks between one As and one Se, which part from 2.53 to 3.36 Å.", "These energies put the crystal 102 meV per atom above its competing phases of other formulas, so it is taken as level with them, which narrows the chemical potentials' range or fixes them.", "The following capture's numbers are only for information, and aren't settled, since the energy of one of its two charges isn't. At a charge of +1 the defect can capture a hole from the valence-band top, which frees 0.52 eV. The atoms then move, by 8.4 amu^½ Å in mass-weighted distance, and give 0.65 eV to phonons, which is more than that, so it gives off no light. Of that relaxation, 0.17 eV is the correction for the cell's size, mostly for the ions' polarisation beyond it. The motion and its forces are only those within the cell. By the forces that set off that motion, the phonons' mean energy is 12 meV, and so the Huang–Rhys factor is 56. The two states' parabolas cross 0.01 eV up, which is the classical barrier to capture without light. Any error in HSE06's gap passes into these energies.", "It didn't settle on every site, so a lower one may have been missed. No run was made at a negative charge, since the search stops where PBEsol shows no level of the defect's own for more electrons, so such a state isn't ruled out.", "At a charge of +1 the electron is loosely trapped. In our tests such ones came out up to 1.1 eV deeper than in HSE06, so that charge's energy and levels aren't settled. That charge may be the lowest in mid-gap, so the energy there isn't settled. A separate search, for the crystal's doping limits, found this defect lower, with a formation energy at the valence-band top of 1.82 eV at a charge of −1 and 2.64 eV at −2, though perhaps on another site. So a stable charge or a level may be missing or wrong here.", "These numbers aren't settled, and are only for information. The charges that came out stable are +2, +1 and 0. With the Fermi level at the valence-band top, the formation energy came out at 0.76 eV at a charge of +1. A localised carrier's energy is from an orbital of the distorted cell without it, and moves with its band edge from r²SCAN to HSE06. Counted from the valence-band top, the runs put the level (+2/+1) at 0.52 eV and the level (+1/0) at 0.65 eV. In mid-gap the formation energy came out at 1.12 eV.", "No growth is in equilibrium with so unstable a crystal. Its own atoms' chemical potentials are on average 0.10 eV higher than those that are used, and one element's may be many times that, which would shift the formation energies, but not the levels.", "The remaining notes are on the crystal's structure and ground state.", "In r²SCAN+rVV10, a gap as narrow as this crystal's is often half the real one, or less."]}, "run_times": {"this_property": ["Our DFT code, r²SCAN single point, 2 runs (10 atoms): 11 s (36 k-points) and 21 s (144 k-points) on 4 vCPUs (AMD EPYC).", "Our DFT code, r²SCAN single point with band energies, 2 runs (10 atoms, 81 k-points): 9 s (bands at 52 k-points) and 15 s (bands at 132 k-points) on 16 vCPUs (AMD EPYC).", "Our DFT code, r²SCAN single point with band energies, 3 runs (10 atoms, 81 k-points, bands at 10 k-points): 13 to 17 s each on 4 vCPUs (AMD EPYC), summing to 44 s.", "Our DFT code, HSE06 single point with band energies (10 atoms, 81 k-points, bands at 8 k-points): 4.2 min on 16 vCPUs (AMD EPYC).", "Our DFT code, r²SCAN single point with band energies (10 atoms, 81 k-points, bands at 4 k-points): 19 s on 4 vCPUs (Intel Xeon).", "Our DFT code, r²SCAN DFPT permittivity and Born charges with their ground state (10 atoms, 36 k-points): 2.7 min on 16 vCPUs (AMD EPYC).", "Our DFT code, r²SCAN DFPT Γ-point phonons with their ground state (10 atoms, 36 k-points): 16 min on 16 vCPUs (Intel Xeon).", "pydefect, finite-size charge corrections, 11 runs: 2 to 7 s each on 4 vCPUs, summing to 32 s.", "Its runs, timed or not, include those on the perfect crystal, and any on an element, but not those behind its hull of competing phases."]}}